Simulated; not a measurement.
{"formula": "ScZrS", "space_group": "P4/nmm", "property": "plasma frequency and Fermi velocity", "method": {"name": "r²SCAN", "program": "The DFT code and BoltzTraP2 26.3.1", "known_error": "In our tests on 28 metals, its plasma frequencies missed the measured ones by 13% in the median and were mostly too high, most of all in the magnets Fe and FeSn, at 1.7 and 2.6 times the measured."}, "notes": ["BoltzTraP2 interpolated the bands from 165 irreducible k-points. The sums over the Fermi surface are at 300 K, without spin–orbit coupling. The plasma frequency is Drude's, unscreened. All electrons are taken to have one mean free path λ, which isn't calculated. Correlations that make electrons heavier are left out.", "These are the figures of the magnetic order that is given, and can change much with that order."], "caution": "The crystal's structure or ground state is in some doubt; see the notes after the results.", "values": {"plasma_frequency_eV": 3.6, "rms_fermi_velocity_1e5_m_per_s": 3.53, "resistivity_times_mean_free_path_1e-16_ohm_m2": 14.9, "lowest_plasma_frequency_eV": 3.52, "highest_plasma_frequency_eV": 3.64, "resistivity_times_mean_free_path_along_best_axis_1e-16_ohm_m2": 14.3, "resistivity_times_mean_free_path_along_worst_axis_1e-16_ohm_m2": 16.1, "spin_polarisation_of_current_percent": -5}, "structure": {"origin_choice": 2, "cell": {"a": 3.725, "c": 8.674}, "sites": [["Sc", "2c", 0.25, 0.25, 0.1756], ["Zr", "2c", 0.25, 0.25, 0.5702], ["S", "2c", 0.25, 0.25, 0.8701]], "relaxed_in": "r²SCAN", "starting_structure": "a calculated one from the Alexandria database"}, "ground_state": {"method": "r²SCAN", "program": "dft", "energy_above_hull_meV_per_atom": 83, "magnetic_order": "ferromagnetic"}, "notes_on_the_results": {"notes": ["The plasma frequency is 3.64 eV in the ab plane and 3.52 along c, with a root mean square of 3.60.", "The resistivity times λ is 14.3 × 10⁻¹⁶ Ω m² in the ab plane and 16.1 along c, with a harmonic mean of 14.9.", "The mean plasma frequency is 2.49 eV for the majority spin and 2.60 eV for the minority spin, which add in squares. In these sums the two spins have 0.25 and 0.55 states per eV and atom, with root-mean-square velocities of 4.38 and 3.07 × 10⁵ m/s. With one relaxation time, the current's spin polarisation is 5%, in favour of the minority spin.", "The remaining notes are on the crystal's structure and ground state.", "DFT often gives a metal weak moments that the real one lacks, so this one's may not be real."]}, "run_times": {"this_property": ["r²SCAN single point with band energies (6 atoms, 726 k-points, bands at 72 k-points, spin-polarised): 27 s on 4 vCPUs (Intel Xeon).", "r²SCAN single point with band energies, 2 runs (6 atoms, 726 k-points, spin-polarised): 11 s (bands at 165 k-points) and 17 s (bands at 320 k-points) on 16 vCPUs (AMD EPYC).", "BoltzTraP2, band interpolation and Boltzmann transport, 2 runs (6 atoms, 11 bands): 5 s (165 irreducible k-points) and 6 s (72 irreducible k-points) on 4 vCPUs (Intel Xeon).", "Together these used 10 vCPU-minutes."]}}